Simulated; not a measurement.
{"formula": "Zr6CoRh", "space_group": "I4/mmm", "property": "magnetic ground state among collinear orders", "method": {"name": "r²SCAN", "program": "dft", "known_error": "On metals of V to Ni other than oxides and halides in our tests, it told rightly whether a magnet has a net moment or is an antiferromagnet in 82 of 96, made strong magnets' net moments 14% too large on average, and gave moments to 13 of 22 that have no magnetic order. Its competing phases and elements may have used any of our builds. Put on one zero, their energies agreed within 0.13 meV per atom in nine of ten, but about one magnetic run in fifty ended in another state."}, "notes": ["The moments are spins alone, and a site's is that within a sphere whose radius is about 0.4 of its atom's shortest bond.", "A label such as Zr2 counts that element's sites, in the structure's order.", "Moments that are too large can reverse the polarisation's sign, as they do in iron.", "r²SCAN puts the magnetic metals Cr, Fe and Co too low in energy beside many of their compounds, so one that has been made can seem unstable, most of all where that element is among its competing phases.", "In our tests r²SCAN made most magnetic metals' net moments too large, a few by over half. A weak moment can be several times too large, and even a large one may not be real."], "caution": "Some of these results are doubtful; see the notes after them.", "values": {"magnetic_order": "ferromagnetic", "kind_of_order_is_decided_in_this_method": false, "net_moment_μB_per_formula_unit": 1.35, "magnetisation_T": 0.098, "site_moments_μB": {"Zr2": -0.03, "Co": 1.59, "Rh": 0.17}, "spin_polarisation_at_fermi_level_percent": -17, "list_of_orders": [{"order": "parallel spins", "energy_meV_per_magnetic_atom": 0}, {"order": "spins opposed in none of the Co–Co pairs at 4.62 Å and all at 8.19 Å", "energy_meV_per_magnetic_atom": 4.0}, {"order": "spins opposed in all of the Co–Co pairs at 4.62 Å and half at 8.19 Å", "energy_meV_per_magnetic_atom": 21}, {"order": "spins opposed in 1/4 of the Co–Co pairs at 4.62 Å and 1/4 at 8.19 Å", "energy_meV_per_magnetic_atom": 33}]}, "structure": {"cell": {"a": 4.622, "c": 15.019}, "sites": [["Zr", "4e", 0, 0, 0.2488], ["Zr", "8g", 0, 0.5, 0.1079], ["Co", "2a", 0, 0, 0], ["Rh", "2b", 0, 0, 0.5]], "relaxed_in": "r²SCAN", "starting_structure": "a calculated one from the Alexandria database"}, "ground_state": {"method": "r²SCAN", "program": "dft", "energy_above_hull_meV_per_atom": 29}, "notes_on_the_results": {"notes": ["By their coarse meshes of k-points, the list's energies can be several meV off.", "The polarisation is averaged over about 0.1 eV, and is negative since it favours the minority spin.", "The magnetic order is undecided, since the lowest states are too close to rank with confidence. One of them has opposed spins and no net moment, and the values are for another.", "This is the lowest state found from six collinear starts. The list's distances and energies, per Co, are from rougher runs with fewer k-points, on the structure relaxed from parallel spins. With the two compared states relaxed and with the full k-points, the best other state lies 3.5 meV per Co higher. The list leaves out further states, from +73 up."]}}